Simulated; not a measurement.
{"formula": "CsVP2S7", "space_group": "C2", "property": "Bader charges", "method": {"name": "r²SCAN, with Bader's analysis of the density", "program": "our DFT code", "known_error": "In our tests on over 100 crystals, our DFT code's and VASP's mean charges of an element differed by 0.01 e in the median, and by about 0.3 e at most, in perchlorates, where our DFT code's match a calculation with all the electrons."}, "notes": ["Sites are numbered by element in the order of the structure's list, and are given only where an element's atoms differ by 0.05 e or more.", "A Bader charge is not an oxidation state: in a salt it's usually smaller, and in an alloy it also counts how the atoms share the space.", "Our own script averages the atoms' charges, and gives any maximum of the density on a bond between two like atoms of a non-metal or metalloid to those atoms.", "The remaining notes are on the crystal's structure and ground state.", "r²SCAN can choose the wrong magnetic order, or give one to a crystal that really has none."], "caution": "The crystal's structure or ground state is in some doubt; see the notes after the results.", "values": {"mean_charges_e": {"Cs": 0.87, "V": 1.55, "P": 1.58, "S": -0.8}, "charges_of_unlike_sites_e": {"S1": -0.62, "S2": -0.85, "S3": -0.84, "S4": -0.79}, "mean_basin_volumes_Å3": {"Cs": 39.1, "V": 10.0, "P": 10.3, "S": 30.5}}, "structure": {"cell": {"a": 8.649, "b": 9.667, "c": 6.937, "beta": 97.58}, "sites": [["Cs", "2a", 0, 0, 0], ["V", "2b", 0, 0.6051, 0.5], ["P", "4c", 0.1977, 0.2492, 0.5785], ["S", "2b", 0, 0.1166, 0.5], ["S", "4c", 0.132, 0.4215, 0.7095], ["S", "4c", 0.1614, 0.6317, 0.2326], ["S", "4c", 0.1895, 0.7666, 0.6596]], "relaxed_in": "r²SCAN", "starting_structure": "a measured one from the Crystallography Open Database"}, "ground_state": {"method": "r²SCAN", "program": "our DFT code", "energy_above_hull_meV_per_atom": 0, "magnetic_order": "antiferromagnetic"}, "notes_on_the_results": {"notes": ["The remaining notes are on the crystal's structure and ground state.", "Its volume ends 5% larger than in the measured structure from which it began, which is beyond the usual error.", "Without a U, the gap in r²SCAN of a compound with moments on an open d shell can be several times too narrow."]}, "run_times": {"this_property": ["Our DFT code, r²SCAN single point with Bader charges (22 atoms, 72 k-points, spin-polarised): 41 s on 16 vCPUs (AMD EPYC)."]}}